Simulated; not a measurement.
{"property": "hyperfine couplings of a paramagnetic defect, as ESR and ENDOR would see them", "host": "4H-SiC", "formula": "SiC", "defect": "B on a site of C next to B on a site of C", "symbol": "B_C–B_C", "charge": -1, "spin_S": "1/2", "lies_on": "the quasi-cubic site of C and the quasi-cubic site of C", "method": "Every coupling is calculated by DFT, and not measured, in the plane-wave PAW program VASP 6.6.1 (a patched build), with the tensors as in Szász, Hornos, Marsman and Gali (Phys. Rev. B 88, 075202). Each is under its method's name: the screened hybrid HSE06; DD-PBE0, an unscreened hybrid with a share of 1/ε∞ = 0.151 of exact exchange (with ε∞ from r²SCAN in our DFT code); the meta-GGA r²SCAN; or the GGA PBEsol. With less exact exchange a trapped carrier tends to spread further. The cell has 160 sites, on r²SCAN's lattice from our DFT code, with the Γ point alone, a cutoff of 400 eV and the PAW files B, C and Si_GW. The starting structure and the spin came from an earlier search over sites, shapes and spins, in r²SCAN and HSE06 in our DFT code. HSE06 relaxed it at that spin, aiming at forces under 0.05 eV/Å. Each method was then made self-consistent at that one structure and spin, from HSE06's orbitals. To show the one k-point's error, which is probably smaller in the hybrids, PBEsol was also run on a 2×2×2 Monkhorst–Pack mesh. The contact term includes VASP's perturbative term for the core's polarisation at B and C, which VASP finds with a GGA's potential in every method. It leaves out the frozen core's polarisation at Si. The calculation is scalar-relativistic, with no spin–orbit coupling, and so has no g shift and no orbital term. It has no vibrations either. Nuclear spins, moments and abundances are from EasySpin's table, after Stone (IAEA INDC(NDS)-0658 and 0650).", "lab_check": "For nuclei other than transition-metal guests' own, the method passed its check against 73 measured couplings of 45 centres: HSE06's median error in a coupling's size was 7%, with 65 within 30%. DD-PBE0's was 7%, r²SCAN's 10% and PBEsol's 19%. HSE06's median error in 16 measured quadrupole couplings' sizes was 8%, and 58 of 71 centres had the point group of their source's model. Signs weren't checked, and many of the measured values were read from abstracts or from others' tables. Another 8 measured centres have no finished calculation.", "known_error": "In tests in HSE06 on a few centres, the largest coupling of the atom with the most spin changed by up to 7% in a cell twice as large (5 centres, in SiC, AlN, Si₃N₄ and HfO₂), by up to 3% with a higher cutoff and finer grids (9 centres), and by under 1% when relaxed further (10). In the first two of those tests, weaker couplings changed by up to 11% and 6%. All of those were at the Γ point. For five more centres in smaller cells of InGaZnO₄, In₂O₃ and ZnO, three of them at a mean-value point, the higher cutoff and finer grids changed none by over 4%. In narrower gaps the spin reaches further, and the errors are larger: for Se⁺ in Si, in PBEsol, 512 sites on a mesh changed the nearest Si's coupling by about 20%, and a weaker one by over a factor of two. Each PAW file was tested on a few small radicals or free ions, against all-electron X2C in PySCF in the same functional, with the coupling's operator by our own code. Each isotope below has VASP's error in a for the worst test with s-like spin, and for the worst with pure p or d spin, whose a comes from polarisation alone, where there was such a test. Those errors are percentages of the all-electron HSE06 value, and a positive one lies on the side away from zero. With p or d spin, much of r²SCAN's and PBEsol's difference from HSE06 in a is this error in the core's treatment, so b and the atoms' spins compare the functionals more fairly. The field gradients weren't tested in that way. Quadrupole couplings of B, Zn, Ga, Ge and In may be somewhat off. Searching 61 defects again, with three times the random moves, found a lower state at 7 of their 183 stable charges (4%).", "definitions": "Couplings are for H = S·A·I, with the state's whole spin S, and include the sign of the isotope's magnetic moment. The isotropic part a is the contact term. The axial part b is half of the dipolar principal value of largest size, so an axial tensor has a + 2b along its axis and a − b across it. At g = 2, 28.0 MHz splits a line by 1 mT. Vzz is the electric field gradient's principal value of largest size, and η is |Vxx − Vyy|/|Vzz|. In the methods other than HSE06, b and Vzz are from the principal values whose axes lie nearest to HSE06's. An atom's spin is the net spin, in electrons, of all the space that is nearer to it than to any other atom, so a vacancy's is shared among its neighbours. The parts by angular momentum are those within its PAW sphere, which misses much of a diffuse orbital and can take in some of a neighbour's. Places are in Å from the defect's middle. They and the axes are in the Cartesian frame of the primitive cell below. A small v is a vacancy.", "structure_in_HSE06": {"in_words": "One B lies on a 4-fold site of C, with 4 Si at 1.92 to 1.96 Å. One B lies on a 4-fold site of C, with 4 Si at 1.92 to 1.96 Å. Those two atoms are 3.01 Å apart.", "atoms_as_element_x_y_z_spin": ["B -0.75 -1.30 0.00 0.23", "B 0.75 1.30 0.00 0.23", "Si 0.80 -2.21 0.67 0.00", "Si 2.32 0.42 0.67 0.00", "Si -0.78 -1.31 -1.93 0.00", "Si 0.74 1.33 -1.92 0.00", "Si -2.37 -2.18 0.67 0.06", "Si 0.71 3.14 0.67 0.06", "Si -0.89 0.52 0.72 0.11"]}, "spin_on_all_atoms_by_element": {"HSE06": {"B": 0.47, "C": 0.26, "Si": 0.27}, "DD-PBE0": {"B": 0.45, "C": 0.28, "Si": 0.27}, "r²SCAN": {"B": 0.45, "C": 0.3, "Si": 0.25}, "PBEsol": {"B": 0.4, "C": 0.33, "Si": 0.27}, "PBEsol on the mesh": {"B": 0.42, "C": 0.3, "Si": 0.28}}, "isotopes": {"¹¹B": {"I": "3/2", "γ/2π_MHz/T": 13.663, "Q_barn": 0.04059, "natural_abundance_percent": 80.1, "tests_on_radicals": {"with s-like spin": {"all_electron_a_in_HSE06_MHz": 375, "VASP's_error_percent": {"HSE06": 1, "r²SCAN": 2, "PBEsol": 4}}, "with pure p spin": {"all_electron_a_in_HSE06_MHz": -22.0, "VASP's_error_percent": {"HSE06": 99, "r²SCAN": -81, "PBEsol": 5}}, "VASP's_error_in_b_in_HSE06_percent": 2}}, "²⁹Si": {"I": "1/2", "γ/2π_MHz/T": -8.465, "natural_abundance_percent": 4.6832, "tests_on_radicals": {"with s-like spin": {"all_electron_a_in_HSE06_MHz": -416, "VASP's_error_percent": {"HSE06": 1, "r²SCAN": -5, "PBEsol": 2}}, "with pure p spin": {"all_electron_a_in_HSE06_MHz": -145, "VASP's_error_percent": {"HSE06": 3, "r²SCAN": -15, "PBEsol": 8}}, "VASP's_error_in_b_in_HSE06_percent": -1}}, "¹³C": {"I": "1/2", "γ/2π_MHz/T": 10.708, "natural_abundance_percent": 1.07, "tests_on_radicals": {"with s-like spin": {"all_electron_a_in_HSE06_MHz": 288, "VASP's_error_percent": {"HSE06": 1, "r²SCAN": 9, "PBEsol": 5}}, "with pure p spin": {"all_electron_a_in_HSE06_MHz": 83.2, "VASP's_error_percent": {"HSE06": 5, "r²SCAN": 40, "PBEsol": 19}}, "VASP's_error_in_b_in_HSE06_percent": 3}}}, "about_the_shells": "No symmetry was imposed on the runs. The approximate point group has those of the crystal's operations that keep the nearby atoms within 0.07 Å (0.2 Å in a flexible network, if its bonds match), and the main spins and their couplings within 15%, in HSE06 or on a mesh if one was run. Spins and tensors are averaged over it, since the supercell and its k-point often have less symmetry than the defect. Where they split like nuclei by more than that, the group found is too low. A shell is the nuclei of one element that lie about as far from the defect's middle and whose principal values match within about 5% of the largest, by symmetry or by chance. Its values are their mean, and its place, neighbours and axis are those of one of them. Only the defect's own atoms, those with the most spin and the most strongly coupled are given, and none that lies nearly as close to the defect's image in the next cell. The values are for one frozen structure, whose spin can be gathered on fewer atoms than ESR finds. A real centre that hops or tunnels between like distortions shows their average, and one on another of the host's sites may differ.", "approximate_point_group": "Cs", "shells": [{"nucleus": "¹¹B", "count": 2, "role": "the defect's own and the one with the most spin in HSE06", "place_Å": "-0.75 -1.30 0.00", "neighbours": "4 Si at 1.92 to 1.96 Å", "spin_on_each_atom": {"HSE06": 0.235, "DD-PBE0": 0.225, "r²SCAN": 0.227, "PBEsol": 0.2, "PBEsol on the mesh": 0.209}, "spin_in_its_sphere_in_HSE06": {"s": 0.01, "p": 0.138}, "isotropic_a_MHz": {"HSE06": 21.8, "DD-PBE0": 19.7, "r²SCAN": 35.7, "PBEsol": 16.7, "PBEsol on the mesh": 18.6}, "core's_part_of_a_in_HSE06_MHz": -22.0, "axial_b_MHz": {"HSE06": 16.8, "DD-PBE0": 16.2, "r²SCAN": 16.6, "PBEsol": 14.0, "PBEsol on the mesh": 14.6}, "principal_values_in_HSE06_MHz": [55.5, 5.34, 4.48], "axis_of_b_in_HSE06": "0.41 0.91 0.06", "quadrupole_coupling_eQVzz/h_MHz": {"HSE06": 1.43, "DD-PBE0": 1.37, "r²SCAN": 1.34, "PBEsol": 1.21, "PBEsol on the mesh": 1.25}, "η_in_HSE06": 0.21}, {"nucleus": "²⁹Si", "count": 2, "place_Å": "0.71 3.14 0.67", "from_the_nearest_atom_with_the_most_spin_Å": 1.96, "neighbours": "3 C at 1.88 to 1.91 Å and 1 B at 1.96 Å", "spin_on_each_atom": {"HSE06": 0.063, "DD-PBE0": 0.062, "r²SCAN": 0.06, "PBEsol": 0.058, "PBEsol on the mesh": 0.06}, "spin_in_its_sphere_in_HSE06": {"s": 0.007, "p": 0.032, "d": 0.008}, "isotropic_a_MHz": {"HSE06": -56.7, "DD-PBE0": -53.6, "r²SCAN": -53.5, "PBEsol": -49.6, "PBEsol on the mesh": -55.0}, "axial_b_MHz": {"HSE06": -12.1, "DD-PBE0": -11.7, "r²SCAN": -11.4, "PBEsol": -10.3, "PBEsol on the mesh": -10.7}, "principal_values_in_HSE06_MHz": [-81.0, -45.7, -43.5], "axis_of_b_in_HSE06": "-0.10 0.93 0.36"}, {"nucleus": "²⁹Si", "count": 1, "place_Å": "-0.89 0.52 0.72", "from_the_nearest_atom_with_the_most_spin_Å": 1.96, "neighbours": "2 C at 1.87 to 1.88 Å and 2 B at 1.96 Å", "spin_on_each_atom": {"HSE06": 0.106, "DD-PBE0": 0.101, "r²SCAN": 0.093, "PBEsol": 0.089, "PBEsol on the mesh": 0.095}, "spin_in_its_sphere_in_HSE06": {"s": -0.002, "p": 0.07, "d": 0.015}, "isotropic_a_MHz": {"HSE06": 29.3, "DD-PBE0": 23.3}, "axial_b_MHz": {"HSE06": -25.6, "DD-PBE0": -23.8, "r²SCAN": -23.0, "PBEsol": -19.7, "PBEsol on the mesh": -20.7}, "principal_values_in_HSE06_MHz": [56.2, 53.5, -21.9], "axis_of_b_in_HSE06": "0.50 0.87 0.00"}, {"nucleus": "¹³C", "count": 2, "place_Å": "-2.33 -3.97 0.02", "from_the_nearest_atom_with_the_most_spin_Å": 3.1, "neighbours": "4 Si at 1.88 to 1.91 Å", "spin_on_each_atom": {"HSE06": 0.046, "DD-PBE0": 0.046, "r²SCAN": 0.048, "PBEsol": 0.046, "PBEsol on the mesh": 0.046}, "spin_in_its_sphere_in_HSE06": {"s": 0.003, "p": 0.025}, "isotropic_a_MHz": {"HSE06": 17.5, "DD-PBE0": 16.1, "r²SCAN": 20.4, "PBEsol": 13.8, "PBEsol on the mesh": 17.2}, "core's_part_of_a_in_HSE06_MHz": -5.02, "axial_b_MHz": {"HSE06": 4.81, "DD-PBE0": 4.82, "r²SCAN": 5.08, "PBEsol": 4.68, "PBEsol on the mesh": 4.58}, "principal_values_in_HSE06_MHz": [27.1, 12.7, 12.6], "axis_of_b_in_HSE06": "0.36 0.93 0.11"}, {"nucleus": "²⁹Si", "count": 2, "place_Å": "0.80 -2.21 0.67", "from_the_nearest_atom_with_the_most_spin_Å": 1.92, "neighbours": "3 C at 1.89 to 1.91 Å and 1 B at 1.92 Å", "spin_on_each_atom": {"HSE06": 0.001, "DD-PBE0": 0.002, "r²SCAN": 0.0, "PBEsol": 0.004, "PBEsol on the mesh": 0.004}, "spin_in_its_sphere_in_HSE06": {"s": -0.002, "p": -0.004, "d": 0.004}, "isotropic_a_MHz": {"HSE06": 14.8, "r²SCAN": 16.0, "PBEsol": 10.3, "PBEsol on the mesh": 10.5}, "axial_b_MHz": {"HSE06": 0.39, "DD-PBE0": 0.32, "r²SCAN": 0.51, "PBEsol": 0.21, "PBEsol on the mesh": 0.26}, "principal_values_in_HSE06_MHz": [15.6, 14.7, 14.2], "axis_of_b_in_HSE06": "0.92 0.00 0.40"}, {"nucleus": "²⁹Si", "count": 2, "place_Å": "-0.78 -1.31 -1.93", "from_the_nearest_atom_with_the_most_spin_Å": 1.92, "neighbours": "3 C at 1.89 to 1.90 Å and 1 B at 1.92 Å", "spin_on_each_atom": {"HSE06": 0.002, "DD-PBE0": 0.003, "r²SCAN": 0.001, "PBEsol": 0.004, "PBEsol on the mesh": 0.004}, "spin_in_its_sphere_in_HSE06": {"s": -0.002, "p": -0.003, "d": 0.003}, "isotropic_a_MHz": {"HSE06": 13.5, "DD-PBE0": 12.1, "r²SCAN": 14.5, "PBEsol": 9.55, "PBEsol on the mesh": 9.95}, "axial_b_MHz": {"HSE06": 0.43, "DD-PBE0": 0.36, "r²SCAN": 0.54, "PBEsol": 0.22, "PBEsol on the mesh": 0.21}, "principal_values_in_HSE06_MHz": [14.3, 13.3, 12.7], "axis_of_b_in_HSE06": "-0.17 -0.45 0.87"}, {"nucleus": "²⁹Si", "count": 2, "place_Å": "2.28 5.79 0.65", "from_the_nearest_atom_with_the_most_spin_Å": 4.78, "neighbours": "4 C at 1.88 to 1.89 Å", "spin_on_each_atom": {"HSE06": 0.008, "DD-PBE0": 0.008, "r²SCAN": 0.009, "PBEsol": 0.009, "PBEsol on the mesh": 0.009}, "spin_in_its_sphere_in_HSE06": {"p": 0.004, "d": 0.002}, "isotropic_a_MHz": {"PBEsol": -5.75, "PBEsol on the mesh": -8.4}, "axial_b_MHz": {"HSE06": -1.58, "DD-PBE0": -1.59, "r²SCAN": -1.66, "PBEsol": -1.56, "PBEsol on the mesh": -1.55}, "principal_values_in_HSE06_MHz": [-8.58, -4.03, -3.68], "axis_of_b_in_HSE06": "-0.16 0.93 0.34"}, {"nucleus": "¹³C", "count": 1, "place_Å": "2.35 -1.35 0.02", "from_the_nearest_atom_with_the_most_spin_Å": 3.1, "neighbours": "4 Si at 1.84 to 1.89 Å", "spin_on_each_atom": {"HSE06": 0.017, "DD-PBE0": 0.018, "r²SCAN": 0.02, "PBEsol": 0.021, "PBEsol on the mesh": 0.018}, "spin_in_its_sphere_in_HSE06": {"s": 0.001, "p": 0.011}, "isotropic_a_MHz": {"HSE06": 1.12, "DD-PBE0": 0.92, "r²SCAN": 3.01, "PBEsol": 0.61, "PBEsol on the mesh": 0.1}, "core's_part_of_a_in_HSE06_MHz": -2.29, "axial_b_MHz": {"HSE06": 1.85, "DD-PBE0": 1.98, "r²SCAN": 2.1, "PBEsol": 2.23, "PBEsol on the mesh": 1.92}, "principal_values_in_HSE06_MHz": [4.83, -1.19, -0.27], "axis_of_b_in_HSE06": "0.50 0.87 0.00"}], "agreement_between_methods": {"about": "Each is against HSE06. The overlap is 1 − Σ|s − s′|/Σ(|s| + |s′|) over all atoms, and is 1 where their spins are the same. The counts and the mean are over the shells above that have a principal value of 5 MHz or more in HSE06, and the mean is of the changes' sizes, in the principal value whose axis lies nearest to that of HSE06's largest.", "DD-PBE0": {"overlap_of_the_atoms'_spins": 0.97, "shells_with_the_same_sign_of_a": "7 of 7", "same_strongest_shell": true, "mean_change_in_the_largest_principal_value_percent": 8}, "r²SCAN": {"overlap_of_the_atoms'_spins": 0.96, "shells_with_the_same_sign_of_a": "7 of 7", "same_strongest_shell": true, "mean_change_in_the_largest_principal_value_percent": 15}, "PBEsol": {"overlap_of_the_atoms'_spins": 0.91, "shells_with_the_same_sign_of_a": "7 of 7", "same_strongest_shell": true, "mean_change_in_the_largest_principal_value_percent": 23}}, "host_crystal": {"space_group": "P6_3mc", "primitive_cell_Å": ["3.0779 0.0000 0.0000", "-1.5390 2.6655 0.0000", "0.0000 0.0000 10.0772"], "supercell_matrix": [[0, 4, 0], [2, -1, -1], [-5, -2, 0]], "nearest_image_Å": 12.3}, "run_times": ["a rough start in PBEsol or PBEsol+U, an HSE06 relaxation, and the couplings in HSE06 and then in the three other methods, and in PBEsol on a mesh, in VASP (160 atoms): 2,517 s on 16 vCPUs (Intel Xeon)."]}